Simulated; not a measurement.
{"formula": "TiAuSi2", "space_group": "Cmcm", "property": "plasma frequency and Fermi velocity", "method": {"name": "r²SCAN", "program": "The DFT code and BoltzTraP2 26.3.1", "known_error": "In our tests on 28 metals, its plasma frequencies missed the measured ones by 13% in the median and were mostly too high, most of all in the magnets Fe and FeSn, at 1.7 and 2.6 times the measured."}, "notes": ["BoltzTraP2 interpolated the bands from 272 irreducible k-points. The sums over the Fermi surface are at 300 K, without spin–orbit coupling. The plasma frequency is Drude's, unscreened. All electrons are taken to have one mean free path λ, which isn't calculated. Correlations that make electrons heavier are left out."], "values": {"plasma_frequency_eV": 3.63, "rms_fermi_velocity_1e5_m_per_s": 4.15, "resistivity_times_mean_free_path_1e-16_ohm_m2": 18.8, "lowest_plasma_frequency_eV": 2.97, "highest_plasma_frequency_eV": 4.06, "resistivity_times_mean_free_path_along_best_axis_1e-16_ohm_m2": 16.0, "resistivity_times_mean_free_path_along_worst_axis_1e-16_ohm_m2": 26.2}, "structure": {"cell": {"a": 3.574, "b": 18.811, "c": 3.74}, "sites": [["Ti", "4c", 0, 0.0681, 0.25], ["Au", "4c", 0, 0.3329, 0.25], ["Si", "4c", 0, 0.2035, 0.25], ["Si", "4c", 0, 0.4629, 0.25]], "relaxed_in": "r²SCAN", "starting_structure": "a calculated one from the Alexandria database"}, "ground_state": {"method": "r²SCAN", "program": "dft", "energy_above_hull_meV_per_atom": 98, "magnetic_order": "none"}, "notes_on_the_results": {"notes": ["The plasma frequency is 4.06 eV along a, 3.76 along c and 2.97 along b, with a root mean square of 3.63. On their own k-mesh, these sums have 0.46 states per eV and atom at the Fermi level.", "The resistivity times λ is 16.0 × 10⁻¹⁶ Ω m² along c, 16.9 along a and 26.2 along b, with a harmonic mean of 18.8."]}, "run_times": {"this_property": ["r²SCAN single point with band energies (8 atoms, 432 k-points, bands at 125 k-points): 19 s on 4 vCPUs (Intel Xeon).", "r²SCAN single point with band energies, 2 runs (8 atoms, 432 k-points): 7 s (bands at 272 k-points) and 8 s (bands at 320 k-points) on 16 vCPUs (AMD EPYC).", "BoltzTraP2, band interpolation and Boltzmann transport, 2 runs (8 atoms, 5 bands): 4 s (125 irreducible k-points) and 6 s (272 irreducible k-points) on 4 vCPUs (AMD EPYC).", "Together these used 5.9 vCPU-minutes."]}}